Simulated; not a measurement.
{"formula": "Na2TlBiSe4", "space_group": "P2/m", "property": "orbital make-up of the electronic states", "method": {"name": "r²SCAN+rVV10, with Löwdin's projections of the states", "program": "our DFT code", "known_error": "In our tests on 61 crystals, our DFT code and VASP agreed within 0.05 eV on a centre and 1 point on a share nine times in ten, but another choice of orbitals often changes a share by 10 to 60% of itself, and typically moves a centre by 0.1 eV, or by 0.3 for an early metal's d and 0.7 for a metal's p."}, "notes": ["Our DFT code projects the states on free atoms' orbitals, made orthogonal by Löwdin's method, and our own script averages over energy, so counts and shares are approximate.", "A shell's centre is the mean energy of the middle 80% of its filled states, over all its element's atoms, and its marks are the means around their 10% and 90% points. Its count includes its share of the bonds, so a formally empty shell has one too.", "Energies are from the valence-band top, and states are counted down to −17 eV. A shell may have gaps between its marks, so its centre is a mean and needn't be a level. Weight in a distant band can pull a mark far out, and the centre too.", "The shares of the highest filled and the lowest empty state are means over any states that are degenerate with them. Those within 0.3 eV can differ, since a flatter band nearby can outweigh that state.", "The rest of the states lies in shells that aren't named, such as most elements' outer s, or in no orbital, as between the atoms. Most metals' empty p shells aren't projected on, so their neighbours' counts and shares take in part of that weight.", "These states are calculated without spin–orbit coupling, which would split Bi 6p, Se 4p and Tl 6p.", "The remaining notes are on the crystal's structure and ground state.", "Without spin–orbit coupling, the gap in r²SCAN+rVV10 of a compound of Pb, Bi or Po can be far wider than the real one, as it is in PbTe and Bi₂Te₃."], "values": {"filled_shells": {"Tl 6s": {"electrons_per_atom": 1.2, "centre_eV": -5.94, "lower_mark_eV": -9.7, "upper_mark_eV": -5.1}, "Tl 6p": {"electrons_per_atom": 1.5, "centre_eV": null, "lower_mark_eV": null, "upper_mark_eV": -1.6}, "Bi 6s": {"electrons_per_atom": 2.0, "centre_eV": -9.79, "lower_mark_eV": -13.3, "upper_mark_eV": -2.6}, "Bi 6p": {"electrons_per_atom": 2.2, "centre_eV": null, "lower_mark_eV": null, "upper_mark_eV": -1.9}, "Se 4p": {"electrons_per_atom": 4.7, "centre_eV": -1.81, "lower_mark_eV": -4.3, "upper_mark_eV": -0.5}}, "shares_within_0.3_eV_of_the_valence_band_top_percent": {"Se 4p": 85, "Bi 6s": 12, "the rest": 2}, "shares_within_0.3_eV_of_the_conduction_band_bottom_percent": {"Se 4p": 45, "Tl 6s": 36, "the rest": 19}, "shares_of_the_highest_filled_state_percent": {"Se 4p": 86, "Bi 6s": 12, "the rest": 1}, "shares_of_the_lowest_empty_state_percent": {"Se 4p": 42, "Tl 6s": 37, "the rest": 21}}, "structure": {"cell": {"a": 7.125, "b": 4.125, "c": 7.387, "beta": 108.91}, "sites": [["Na", "1a", 0, 0, 0], ["Na", "1e", 0.5, 0.5, 0], ["Tl", "1f", 0, 0.5, 0.5], ["Bi", "1g", 0.5, 0, 0.5], ["Se", "2m", 0.2365, 0, 0.7334], ["Se", "2n", 0.2488, 0.5, 0.258]], "relaxed_in": "r²SCAN+rVV10", "starting_structure": "a calculated one from the Alexandria database"}, "ground_state": {"method": "r²SCAN+rVV10", "program": "our DFT code", "energy_above_hull_meV_per_atom": 19, "magnetic_order": "none"}, "notes_on_the_results": {"notes": ["Part of Tl 6p lies far down, among the s bands, which pull its lower mark down to −12.7 eV, and can pull its centre too, which comes out at −5.37 eV, so neither is given as a value.", "Part of Bi 6p lies far down, among the s bands, which pull its lower mark down to −10.5 eV, and can pull its centre too, which comes out at −3.72 eV, so neither is given as a value."]}, "run_times": {"this_property": ["Our DFT code, r²SCAN+rVV10 single point with density of states (8 atoms, 175 k-points, 1,008-point k-mesh for the density of states): 50 s on 16 vCPUs (Intel Xeon)."]}}